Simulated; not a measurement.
{"formula": "Cs3Cu2MnBr9", "space_group": "P-3m1", "property": "band gap", "method": {"name": "HSE06, without phonons or spin–orbit coupling", "program": "dft", "known_error": "In our tests HSE06 and r²SCAN disagreed on which magnets are half-metals, as on Co₂MnSi and Co₂FeSi, and we have no test of one spin's gap against measurement."}, "notes": ["HSE06 exaggerates a metal's splitting of the spins, and can make a half-metal of one that really has no such gap, or no moments.", "The calculation keeps the crystal's symmetry, so it could miss a gap that needs orbitals or charges to order, or atoms to pair.", "The remaining notes are on the crystal's structure and ground state.", "r²SCAN binds monovalent Cu in halides too weakly against divalent Cu and the metal, by 0.3 to 0.5 eV for each Cu atom in our tests against measurement. So it makes the real CuCl, CuBr and CuI unstable, and halides with less Cu too stable.", "r²SCAN+U+rVV10 can choose the wrong magnetic order, or give one to a crystal that really has none."], "caution": "The crystal's structure or ground state is in some doubt; see the notes after the results.", "structure": {"cell": {"a": 7.403, "c": 9.053}, "sites": [["Cs", "1a", 0, 0, 0], ["Cs", "2d", "1/3", "2/3", 0.3317], ["Cu", "2d", "1/3", "2/3", 0.8406], ["Mn", "1b", 0, 0, 0.5], ["Br", "3e", 0.5, 0, 0], ["Br", "6i", 0.1684, 0.8316, 0.6688]], "relaxed_in": "r²SCAN+U+rVV10 (U = 1.7 eV on Mn)", "starting_structure": "a calculated one from the Alexandria database"}, "values": {"band_gap_eV": 0.0, "gap_of_one_spin_eV": 3.62}, "ground_state": {"method": "r²SCAN+U+rVV10", "program": "dft", "energy_above_hull_meV_per_atom": 32, "band_gap_eV": 0.0, "magnetic_order": "ferrimagnetic"}, "notes_on_the_results": {"notes": ["It is a half-metal in HSE06: the minority spin has a gap of 3.62 eV, with the Fermi level about 0.4 eV above the gap's lower edge.", "In r²SCAN+U+rVV10 it is a half-metal too.", "The remaining notes are on the crystal's structure and ground state.", "The ground state's Fermi level lies about 1.0 eV below a gap of about 1.2 eV, with 2 holes between them for every 15 atoms.", "The crystal comes out as a metal with its U, which suits insulators: a U favours moments, and an order of charges or orbitals that would open a gap can be missed."]}, "run_times": {"this_property": ["HSE06 single point with band energies (15 atoms, 36 k-points, bands at 7 k-points, spin-polarised): 2.2 min on 16 vCPUs (Intel Xeon).", "HSE06 single point with band energies (15 atoms, 36 k-points, bands at 7 k-points, spin-polarised): 58 s on 32 vCPUs (Intel Xeon).", "PBEsol+U single point, 2 runs (15 atoms, 9 k-points, spin-polarised): 10 to 12 s each on 4 vCPUs (Intel Xeon).", "PBEsol+U search for the lowest filling of the orbitals (15 atoms, 9 k-points, spin-polarised, light settings): 14 s on 4 vCPUs (Intel Xeon).", "Together these used 68 vCPU-minutes."]}}